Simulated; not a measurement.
{"formula": "Ca3MnO4", "space_group": "C2/m", "property": "lattice thermal conductivity", "of": {"temperature_K": 600}, "method": {"name": "the phonons' Boltzmann equation with three-phonon, four-phonon and isotope scattering but none by spins, and wave-like tunnelling between branches, on forces from r²SCAN+U", "program": "The DFT code, phono3py 4.13 and FourPhonon 1.3, with our own scripts for the force constants", "known_error": "In our tests near 300 K, some in PBEsol, crystals that were too anharmonic for this method or had imaginary modes came out at 0.3 to 4 times the measured value."}, "notes": ["The crystal is taken as perfectly ordered, and any mixing of its elements on one kind of site, as in a solid solution, would usually lower the conductivity, and greatly if their masses differ widely.", "An element's sites are numbered in the order in which the structure lists them.", "Wavevectors q are in the reciprocal axes of the conventional cell.", "The remaining notes are on the crystal's structure and ground state.", "In our tests on oxides of divalent Mn or Ni, the gap in r²SCAN with a U was mostly too narrow, by up to 1.8 eV.", "r²SCAN+U can choose the wrong magnetic order, or give one to a crystal that really has none."], "caution": "Some of these results are doubtful; see the notes after them.", "structure": {"cell": {"a": 11.007, "b": 3.331, "c": 5.77, "beta": 99.89}, "sites": [["Ca", "2a", 0, 0, 0], ["Ca", "4i", 0.2489, 0, 0.7458], ["Mn", "2d", 0, 0.5, 0.5], ["O", "4i", 0.1198, 0, 0.3805], ["O", "4i", 0.3754, 0, 0.131]], "relaxed_in": "r²SCAN+U (U = 1.7 eV on Mn)", "starting_structure": "a calculated one from the Materials Project"}, "values": {"conductivity_W_per_m_K": null}, "ground_state": {"method": "r²SCAN+U", "program": "dft", "energy_above_hull_meV_per_atom": 20, "magnetic_order": "antiferromagnetic"}, "notes_on_the_results": {"notes": ["The conductivity isn't settled, since at 600 K the calculated widths of its phonons are on average 10.1% of their frequencies, and we trust this perturbation theory only up to 8%. The fitted force constants give no imaginary phonon.", "The solution itself came to 2.78 W/(m K), as a mean over directions. That and the figures below may be far off, and count as no values. In our tests, crystals that were too anharmonic mostly came out at 0.4 to 0.9 times their measured conductivities, but CuI at 4 times. The force constants were fitted to the forces in 86 randomly displaced supercells, with Born charges found by perturbation theory with PBEsol+U, on the crystal as relaxed in that, with a U of 3.9 eV on Mn.", "By direction, the solution came to 2.65 W/(m K) along a, 3.16 along b and 2.53 along c.", "The forces are those of the antiferromagnetic state that was calculated, at 0 K. Its spins then have less symmetry than the crystal, so the fit averages the force constants over their domains, and misses the harmonic forces by 0.6%. Heat that the spins carry is left out, and so is their scattering of phonons. That scattering would lower the lattice's part, above all where the spins are disordered. In our test at 300 K, MnF₂, MnO and MnTe, and NiO and Fe₂O₃ with a U, came out at 0.7 to 1.4 times their measured conductivities, but Cr₂O₃ at 3.4 times.", "The heat capacity is 3.04 MJ/(m³ K). In displacements as large as classical thermal motion's, the cubic forces are 21% of the harmonic ones. The strongest bonds set that figure, which says little of a loosely held atom. Over all the modes, most of which carry little heat, the phonons' widths are on average 10.1% of their frequencies. Four-phonon collisions make 26% of the scattering of those that carry the heat.", "Half of the heat is carried by phonons below 101 cm⁻¹, and nine tenths below 335, in a spectrum that reaches 557. Half is carried by free paths of over 3.5 nm, in modes that hold 1.3% of the heat capacity. Half is carried by phonons that are faster than 3.7 km/s, and half by those that live longer than 1.1 ps. These medians follow whichever modes still carry the heat, so more scattering can raise them.", "By frequency, in steps of 50 cm⁻¹ from zero, the shares of the heat are 24, 25, 6, 11, 16, 4, 6, 2 and 3%, with 4% above 450. By branch, counted from the lowest at each wavevector, the first 6 carry 9, 30, 15, 4, 3 and 5%, and the other 18 together 35%.", "These are the 8 modes with the largest shares of the heat on this mesh of 1,350 wavevectors, each with its number of equivalent wavevectors, its frequency, speed and lifetime, and their joint share: branch 2 at q = (0, 1/15, 0), ×2, 30 cm⁻¹, 4.5 km/s, 47 ps, 5.3%; branch 3 at q = (1/5, 0, 0), ×2, 47 cm⁻¹, 7.6 km/s, 15 ps, 4.1%; branch 2 at q = (1/5, 1/15, −1/9), ×4, 47 cm⁻¹, 4.3 km/s, 17 ps, 2.6%; branch 2 at q = (1/5, 1/15, 0), ×4, 41 cm⁻¹, 4.4 km/s, 13 ps, 2.2%; branch 3 at q = (1/5, 0, −1/9), ×2, 63 cm⁻¹, 7.6 km/s, 6.7 ps, 1.9%; branch 2 at q = (0, 0, 1/9), ×2, 29 cm⁻¹, 4.4 km/s, 13 ps, 1.3%; branch 3 at q = (0, 0, 1/9), ×2, 49 cm⁻¹, 7.4 km/s, 4.3 ps, 1.2%; branch 3 at q = (0, 1/15, 0), ×2, 51 cm⁻¹, 7.4 km/s, 4.1 ps, 1.2%. The modes nearest Γ also stand for the longer waves that the mesh misses, so their shares, and those of the lowest frequencies, depend on the mesh. The four-phonon rates are sampled at random, so the lifetime and share of a mode that is scattered mostly that way can be far off.", "It would be 30% higher without four-phonon scattering, the same with one isotope of each element, and the same by relaxation times, which treat every collision as resisting the flow. Tunnelling between modes gives 25% of it, or 0.68 W/(m K), which is left out of the shares of the heat above. Our own correction for the longest sound waves, which phono3py's mesh samples poorly, gives 9% of the conductivity. In grains of 100 nm, whose walls scatter every phonon, it is 2.43 W/(m K), or 87% as much. That includes 0.68 W/(m K) of tunnelling, which was calculated again with the walls' scattering added to the modes' widths. Of the heat in those grains, tunnelling aside, half is carried below 175 cm⁻¹ and nine tenths below 352, and the lowest three branches carry 45%. With tunnelling, the conductivity within such a grain is 2.29 W/(m K) along a, 2.72 along b and 2.28 along c. Tunnelling isn't calculated again for the mean values without four-phonon scattering and with one isotope of each element, but is held at 0.68 W/(m K).", "By the fitted force constants, the lowest optical mode at Γ is 116 cm⁻¹, moving the atoms mostly along b, with 76% of its kinetic energy on Mn and 16% on Ca (14% on Ca2); and the lowest mode of the waves that double the cell, at the zone-boundary point q = (1, 0, 0), is 91 cm⁻¹, moving the atoms mostly along b, with 90% of its kinetic energy on Mn. A mode can be low because its atoms are heavy, so these shares needn't show which atom is held most loosely.", "At 600 K its phonons are strongly damped. Heat then also shifts their frequencies, which is left out, and can change the value by a third or more.", "A separate calculation of its harmonic spectrum, by frozen waves, found no imaginary mode at its own wavevectors."]}, "run_times": {"this_property": ["Drawing of randomly displaced supercells: 3 s on 4 vCPUs (Intel Xeon).", "r²SCAN+U single point, 37 runs (spin-polarised): from 7 s (64 atoms, 4 k-points) to 50 s (80 atoms, 6 k-points) on 16 vCPUs, summing to 14 min.", "r²SCAN+U single point, 45 runs (spin-polarised): from 17 s (48 atoms, 6 k-points) to 93 s (64 atoms, 2×2×2 k-mesh) on 4 vCPUs, summing to 34 min.", "r²SCAN+U single point, 8 runs (80 atoms, spin-polarised): from 4 s (2×2×2 k-mesh) to 4 s (6 k-points) on one H100 GPU, summing to 31 s.", "PBEsol+U single point, 2 runs (16 atoms, spin-polarised): 17 s (48 k-points) and 66 s (200 k-points) on 4 vCPUs.", "PBEsol+U relaxation (16 atoms, 48 k-points, spin-polarised, 5 steps): 46 s on 4 vCPUs (Intel Xeon Platinum 8124M).", "PBEsol+U single point with band energies, 3 runs (16 atoms, 200 k-points, spin-polarised): from 9 s (bands at 30 k-points) to 72 s (bands at 61 k-points) on 16 vCPUs (AMD EPYC), summing to 1.9 min.", "PBEsol+U DFPT permittivity and Born charges with their ground state (16 atoms, 48 k-points, further k-points of its own for the field's response, spin-polarised): 31 s on 16 vCPUs (AMD EPYC).", "phono3py and FourPhonon, phonon Boltzmann transport with three-phonon scattering and randomly sampled four-phonon processes, after a fit of force constants to given forces (8 atoms, 1,350 three-phonon q-points): 5.4 min on 16 vCPUs (AMD EPYC).", "Together these used 8.3 vCPU-hours and 31 s of an H100."]}}